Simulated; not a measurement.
{"formula": "FeRhF", "space_group": "P2/m", "property": "magnetic moments under pressure", "method": {"name": "r²SCAN, from cells of slightly less and more volume with the shape and atoms relaxed, at 0 K", "program": "dft", "known_error": "In our tests of r²SCAN on three strongly magnetic metals, the net moment's fall with pressure was within 12% of the measured one in two of them, but three times too small in YFe₂, and in 29 crystals whose d ln m/d ln V was 1 or more, another meta-GGA found no magnetic order in half, and typically differed by a factor of two in the rest."}, "notes": ["The remaining notes are on the crystal's structure and ground state.", "Without a U, r²SCAN can turn an insulating oxide or halide with moments into a metal.", "r²SCAN can give a metal moments that are too large, or that the real one lacks, and can choose the wrong order."], "caution": "Some of these results are doubtful; see the notes after them.", "values": {"log_moment_slope_with_log_volume": 0.29, "hydrostatic_bulk_modulus_GPa": 126}, "structure": {"cell": {"a": 4.475, "b": 2.858, "c": 5.813, "beta": 96.24}, "sites": [["Fe", "2m", 0.2605, 0, 0.7337], ["Rh", "2n", 0.2316, 0.5, 0.3771], ["F", "1a", 0, 0, 0], ["F", "1e", 0.5, 0.5, 0]], "relaxed_in": "r²SCAN", "starting_structure": "a calculated one from the Open Quantum Materials Database"}, "ground_state": {"method": "r²SCAN", "program": "dft", "energy_above_hull_meV_per_atom": 408, "magnetic_order": "antiferromagnetic"}, "notes_on_the_results": {"notes": ["With 2% less and more volume (steps of 0.02 in ln V), and the shape and atoms relaxed, in the same magnetic order, the pressure changes by +2.75 and −2.31 GPa, which is a bulk modulus of 126 GPa. Each 1% of volume changes a by 0.45%, b by 0.41% and c by 0.17%, and the angles too.", "The integral of the spin density's size, which is 1.66 μB per atom, changes by −0.57% when squeezed and by +0.58% when stretched, so d ln m/d ln V is 0.29.", "In this method a strain lowers the structure's energy, so it is mechanically unstable, and these results are for it with its symmetry kept.", "The remaining notes are on the crystal's structure and ground state.", "The ground state leaves out spin–orbit coupling, which is strong on Rh, and can change or remove the moments, and with them the order and any gap."]}, "run_times": {"this_property": ["r²SCAN relaxation in a fixed cell, 9 runs (12 atoms, 576 k-points, spin-polarised): from 23 s to 1.7 min (both of those: 4 steps) on 16 vCPUs, summing to 7.8 min."]}}